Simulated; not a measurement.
{"formula": "CuZn4(TeO3)4Cl2", "space_group": "P-1", "property": "magnetic ordering temperature, exchange couplings and magnons", "method": {"name": "r²SCAN+U (U = 3 eV on Cu) fit to collinear orders' energies, with a classical Monte Carlo", "program": "The DFT code and UppASD 6.0.2", "known_error": "Our tests had too few crystals with such spins to give its error."}, "notes": ["These values belong to the calculated collinear order, which may well not be the real one, and another order would have others.", "The couplings are from the energies of collinear orders, with the relaxed crystal held. 14 runs were made, in cells of up to 46 atoms. The k-meshes have 12 to 18 points.", "Without a U, this fit gave KCuF₃ five times its measured temperature, so with spins on Cu its temperatures may be far too high.", "The model leaves out anisotropy, which can hold a collinear order against a small gain.", "The Curie–Weiss temperature is much rougher than an ordering temperature, and can have the wrong sign where couplings compete.", "A coupling's neighbours are the number of such pairs that an atom of its first site has, on average.", "With the same couplings, quantum spins S would have mean-field and Curie–Weiss temperatures (S + 1)/S times as large as these classical ones.", "With a U the couplings and magnons may still be too strong. Classical spins order too low, which can hide that in the temperature.", "The values leave out spin–orbit coupling.", "The remaining notes are on the crystal's structure and ground state.", "In our tests on ten oxides and oxychlorides of divalent Cu, the gap in r²SCAN with a U missed measured ones by 0.4 eV on average, and was from 1.0 too narrow to 0.4 too wide.", "r²SCAN+U can choose the wrong magnetic order, or give one to a crystal that really has none."], "caution": "Some of these results are doubtful; see the notes after them.", "values": {"curie_temperature_K": null, "mean_field_temperature_K": null, "curie_weiss_temperature_K": -2.4, "model_keeps_the_order": false, "magnon_bandwidth_meV": null, "mean_spins_with_what_they_induce_μB": {"Cu": 1.0}, "chief_couplings": [{"pair": "Cu–Cu", "distance_Å": 5.21, "neighbours": 2, "J_meV": -0.31}]}, "structure": {"cell": {"a": 5.212, "b": 8.271, "c": 9.523, "alpha": 101.97, "beta": 102.98, "gamma": 103.48}, "sites": [["Cu", "1a", 0, 0, 0], ["Zn", "2i", 0.0526, 0.903, 0.3287], ["Zn", "2i", 0.4949, 0.6412, 0.3795], ["Te", "2i", 0.088, 0.714, 0.5956], ["Te", "2i", 0.4479, 0.806, 0.0695], ["Cl", "2i", 0.2249, 0.3962, 0.1679], ["O", "2i", 0.139, 0.1406, 0.4375], ["O", "2i", 0.207, 0.9095, 0.1528], ["O", "2i", 0.2346, 0.468, 0.527], ["O", "2i", 0.2332, 0.7616, 0.4354], ["O", "2i", 0.2696, 0.986, 0.8963], ["O", "2i", 0.3495, 0.2264, 0.7526]], "relaxed_in": "r²SCAN+U (U = 3 eV on Cu)", "starting_structure": "a calculated one from the Open Quantum Materials Database"}, "ground_state": {"method": "r²SCAN+U", "program": "dft", "energy_above_hull_meV_per_atom": 0, "magnetic_order": "ferromagnetic", "kind_of_order_is_decided_in_this_method": false}, "notes_on_the_results": {"notes": ["They are fitted to E = −Σ J e·e over pairs of unit vectors, so a positive J favours parallel spins. There are 4 couplings, out to 9.5 Å, which take in those of longer bonds. Of the couplings, 3 are too small to tell from none, and taken as none. The fit misses the energies by 0.01 meV per spin, where those energies span 0.63 meV per spin. One of the orders lies 0.62 meV per spin below the calculated order.", "All of one atom's couplings add up to: Cu −0.62 meV.", "Cooled in UppASD, the model ends in a spiral or canted state, 0.62 meV per spin below this order. In that state the Cu–Cu pairs at 5.21 Å that are parallel in this order have a mean cosine of −1.00.", "In a classical Monte Carlo (UppASD) it is disordered even at a twenty-fifth of the 2.4 K of mean field, so no ordering temperature or magnons are given. Its couplings of over a twentieth of the strongest join the spins only into chains.", "The remaining notes are on the crystal's structure and ground state.", "The magnetic order is undecided, since the lowest states are too close to rank with confidence.", "The gap depends on the order: in r²SCAN+U and on the same k-points, another state, with opposed spins and no net moment, has a gap that is 0.15 eV wider."]}, "run_times": {"this_property": ["r²SCAN+U single point, 14 runs (46 atoms, spin-polarised): from 9 s (12 k-points) to 53 s (16 k-points) on 16 vCPUs, summing to 6.6 min.", "UppASD, classical Heisenberg Monte Carlo temperature scan with the model's ground state (1 spin and 1 coupling per cell, supercells of some thousands of spins): 9 s on 16 vCPUs (Intel Xeon).", "Together these used 1.8 vCPU-hours."]}}